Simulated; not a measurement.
{"formula": "Cu2InSe2S", "space_group": "Cc", "property": "relaxed structure and formation energy", "method": {"name": "r²SCAN", "program": "dft", "known_error": "On compounds other than oxides and halides in our tests, it missed measured formation enthalpies by 0.06 eV per atom and volumes by 1.6% on average. Its competing phases and elements may have used any of our builds. Put on one zero, their energies agreed within 0.13 meV per atom in nine of ten, but about one magnetic run in fifty ended in another state."}, "notes": ["A learned potential took the relaxation's first steps, and DFT finished it. No distortion of lower symmetry was looked for, except any that an order of spins or orbitals brings, so the crystal may be unstable against one.", "The hull is built from a list of measured and predicted phases of these elements, in the same method. Most of those were relaxed by a learned potential and then loosely by DFT, which in a few left the potential's cell as it was.", "In our tests the cohesive energies of 22 transition metals missed by 0.4 eV per atom on average, and a compound carries its elements' errors in proportion.", "The states at the Fermi level are averaged over about 0.1 eV.", "A label such as Cu1 counts that element's sites, in the structure's order."], "structure": {"cell": {"a": 6.867, "b": 11.874, "c": 6.803, "beta": 109.13}, "sites": [["Cu", "4a", 0, 0.0886, 0], ["Cu", "4a", 0.0327, 0.246, 0.483], ["In", "4a", 0.0203, 0.4058, 0.0096], ["Se", "4a", 0.3757, 0.0958, 0.1038], ["Se", "4a", 0.4181, 0.4154, 0.1314], ["S", "4a", 0.3806, 0.2632, 0.6319]], "relaxed_in": "r²SCAN", "before_relaxation": {"source": "a calculated one from the Open Quantum Materials Database", "space_group": "Cc", "cell": {"a": 6.917, "b": 11.949, "c": 6.86, "beta": 109.49}, "sites": [["Cu", "4a", 0, 0.088, 0], ["Cu", "4a", 0.0305, 0.2468, 0.4838], ["In", "4a", 0.0185, 0.4039, 0.0106], ["Se", "4a", 0.3744, 0.0952, 0.103], ["Se", "4a", 0.4179, 0.415, 0.1313], ["S", "4a", 0.3789, 0.2651, 0.6326]]}}, "values": {"formation_energy_eV_per_atom": -0.474, "energy_above_hull_meV_per_atom": 4, "cohesive_energy_eV_per_atom": 3.51, "band_gap_eV": 0.0, "states_at_fermi_level_per_eV_per_atom": 0.48, "unenhanced_sommerfeld_coefficient_mJ_per_K2_per_mol_of_atoms": 1.14, "density_g_per_cm3": 5.47, "volume_Å3_per_atom": 21.84, "magnetic_order": "none", "dimensions_of_bonding": 3, "is_polar": true, "nearest_neighbours_Å": {"Cu–S": 2.25, "Cu–Se": 2.38, "In–S": 2.48}, "neighbours": {"Cu1": "1 S at 2.25 Å and 3 Se (2 at 2.38 and 1 at 2.44 Å) [CuSSe₃ tetrahedron, angles 100 to 116°]", "Cu2": "2 S at 2.27 and 2.28 Å and 2 Se at 2.41 and 2.44 Å [CuS₂Se₂ tetrahedron, angles 103 to 122°]", "In": "1 S at 2.48 Å and 3 Se (1 at 2.58, 1 at 2.61 and 1 at 2.63 Å) [InSSe₃ tetrahedron, angles 103 to 114°]", "Se1": "2 Cu at 2.44 Å and 2 In at 2.61 and 2.63 Å", "Se2": "3 Cu (2 at 2.38 and 1 at 2.41 Å) and 1 In at 2.58 Å", "S": "3 Cu (1 at 2.25, 1 at 2.27 and 1 at 2.28 Å) and 1 In at 2.48 Å"}, "shortest_distances_of_other_pairs_Å": {"Cu–In": 3.71, "Cu–Cu": 3.72}, "lowest_mixture_of_other_formulas": [{"formula": "Cu2InSe3", "space_group": "Cc", "share_of_atoms": 0.667, "formation_energy_eV_per_atom": -0.449, "structure_is_from": "OQMD"}, {"formula": "Cu2InS3", "space_group": "Fdd2", "share_of_atoms": 0.333, "formation_energy_eV_per_atom": -0.535, "structure_is_from": "Alexandria"}], "energy_above_that_mixture_meV_per_atom": 4}, "notes_on_the_results": {"notes": ["Through its 3 Se and 1 S, Cu1 shares corners with 7 Cu (Cu–S/Se–Cu 111 to 118°) and 5 In. Through its 2 Se and 2 S, Cu2 shares corners with 7 Cu (Cu–S/Se–Cu 111 to 121°) and 5 In. Through its 3 Se and 1 S, In shares corners with 10 Cu and 2 In (In–Se–In 102°).", "The formation energy is relative to fcc Cu, tetragonal In, trigonal Se and orthorhombic S₈.", "No lower state came from starting with parallel or opposed spins."]}, "run_times": {"relaxation_and_ground_state": ["The learned potential PET-MAD, first guess at the structure, which DFT may not use (12 atoms): 11 s on 4 vCPUs (Intel Xeon).", "r²SCAN single point, 3 runs (12 atoms): from 27 s (5×5×5 k-mesh, light settings) to 32 s (150 k-points, light settings) on 4 vCPUs (AMD EPYC), summing to 90 s.", "r²SCAN single point, 9 runs: from 14 s (12 atoms, 5×5×5 k-mesh, spin-polarised, light settings) to 37 s (24 atoms, 75 k-points, spin-polarised, light settings) on 16 vCPUs (AMD EPYC), summing to 3.4 min.", "r²SCAN relaxation (12 atoms, 160 k-points, 5 steps): 22 s on 16 vCPUs (AMD EPYC).", "r²SCAN single point with band energies (12 atoms, 192 k-points, bands at 282 k-points): 47 s on 16 vCPUs (AMD EPYC).", "Together these used 80 vCPU-minutes."]}}